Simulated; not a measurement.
{"formula": "Sr2InWO6", "space_group": "P2_1/c", "property": "refractive index and optical absorption", "method": {"name": "r²SCAN+U by independent particles, moved to HSE06's gap, without excitons, local fields, phonons or spin–orbit coupling", "program": "dft", "known_error": "We have no test on magnets, and in our tests on 54 other crystals with direct gaps over 1.2 eV, it missed the refractive index measured below the gap by 3% on average."}, "notes": ["Those differ slightly, which adds to the error of any difference between the runs, and can by itself fail a check.", "In a magnet one shift for all transitions is crude, and those within an ion's own shell, which colour many such crystals, are missing. If p, d or f levels of W form a band edge, spin–orbit coupling mixes them, which can brighten a weak or forbidden transition, though not one that parity forbids, and can shrink the spread between polarisations.", "Spin–orbit coupling, which is left out, may change the gap and this spectrum.", "The onsets share the error of HSE06's gap. In our one test on a magnet of a 4d or 5d metal HSE06's gap was about 2 eV wider than the measured one, and in 44 magnetic insulators of 3d metals it missed by 0.7 eV on average.", "The remaining notes are on the crystal's structure and ground state.", "The gap in r²SCAN+U may be too narrow, but a U on Mo or W can also open a gap in a crystal that is really a metal.", "The magnetic orders were compared without spin–orbit coupling, which is strong on W, and can change which is lowest.", "r²SCAN+U can choose the wrong magnetic order, or give one to a crystal that really has none.", "A U can give moments to a compound with one d electron that really has none, as it does the metal SrVO₃, and VO₂, whose ions really pair."], "caution": "Some of these results are doubtful; see the notes after them.", "values": {"refractive_index_at_long_wavelengths": 2.11, "electronic_permittivity": 4.46, "refractive_index_at_589_nm": 2.07, "refractive_index_at_589_nm_by_polarisation": {"nearly perpendicular to the ab plane": 2.03, "along b": 2.05, "at 9° from a": 2.13}, "birefringence_at_long_wavelengths": 0.034, "birefringence_at_589_nm": 0.099, "abbe_number": null, "onset_of_direct_absorption_at_1_per_μm_eV": 1.86, "onset_above_band_gap_eV": 0.3, "onset_of_direct_absorption_at_10_per_μm_eV": 4.49, "direct_absorption_at_589_nm_per_μm": 2.8, "efficiency_of_an_ideal_solar_cell_0.5_μm_thick_by_direct_absorption_percent": 13.2}, "structure": {"cell": {"a": 5.706, "b": 5.747, "c": 9.895, "beta": 124.67}, "sites": [["Sr", "4e", 0.2558, 0.0315, 0.7513], ["In", "2a", 0, 0, 0], ["W", "2d", 0.5, 0, 0.5], ["O", "4e", 0.1877, 0.0202, 0.2584], ["O", "4e", 0.2662, 0.6993, 0.0323], ["O", "4e", 0.3346, 0.2215, 0.0412]], "relaxed_in": "r²SCAN+U (U = 3 eV on W)", "starting_structure": "a calculated one from the Alexandria database"}, "ground_state": {"method": "r²SCAN+U", "program": "dft", "energy_above_hull_meV_per_atom": 34, "magnetic_order": "ferromagnetic"}, "notes_on_the_results": {"notes": ["Every transition is moved up by 0.05 eV, which makes the least direct gap 1.56 eV, as in HSE06. That is also its band gap.", "The transition across r²SCAN+U's least direct gap, at Γ, is forbidden or nearly so: its Kane energy 2|p|²/m is under 0.01 eV. No transition at that point up to 3.0 eV higher has a mean Kane energy of 1 eV.", "Direct absorption that is under 1 per μm, but can still matter in a thick piece, begins at the least direct gap of 1.56 eV.", "Some polarisation reaches 1 per μm at 1.83 eV, and at 1.93 eV all of them do, a spread of 0.10 eV. The first polarisation lies along b and the last at 6° from a, 90° apart.", "Up to 9 eV, the mean ε₂, smoothed, has peaks of 0.61 at 2.0 eV, 0.36 at 3.6 eV and 4.8 at 5.5 eV.", "Light of 589 nm lies above the direct gap, so the index there is the real part of a complex one, which we haven't tested and which can change fast with the wavelength. The mean index doesn't rise from 656 nm to 486, where it is 2.25 and 2.16, so it has no Abbe number.", "Sunlight (AM1.5G) offers 26.9 mA/cm² above the band gap of 1.56 eV, of which a film 500 nm thick on a mirror, with no reflection at its front, absorbs 11.6. With only the radiative loss of a perfect absorber with that gap, a film's efficiency would be 13.2%.", "HSE06 can hold up moments and open a false gap in a compound of a 4d or 5d metal that is really a metal, as many ruthenates and molybdates are."]}, "run_times": {"this_property": ["HSE06 single point with band energies (20 atoms, 36 k-points, bands at 6 k-points, spin-polarised): 1.7 min on 16 vCPUs (AMD EPYC).", "PBEsol+U single point, 2 runs (20 atoms, 12 k-points, spin-polarised): 11 s each on 4 vCPUs (AMD EPYC).", "PBEsol+U search for the lowest filling of the orbitals (20 atoms, 12 k-points, spin-polarised, light settings): 2.2 min on 4 vCPUs (AMD EPYC).", "HSE06 single point with band energies (20 atoms, 36 k-points, bands at 6 k-points, spin-polarised): 4.2 min on 16 vCPUs (AMD EPYC).", "r²SCAN+U single point with independent-particle optics, 2 runs (20 atoms, 160 k-points, spin-polarised): 53 s (1 k-point for the optics, 59 empty bands) and 14 min (89 empty bands) on 16 vCPUs (AMD EPYC).", "Together these used 5.8 vCPU-hours."]}}